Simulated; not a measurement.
{"title": "Hf dissolved in Re", "series": ["Guests in Re, on the host's site", "Hf in elemental metals, on the host's site"], "method": "Plane-wave PAW DFT in our DFT code, in a neutral periodic cell of the ideal crystal, of fixed size, at 0 K, with no zero-point energy or spin–orbit coupling. The learned potential PET-OMat-S 1.0 proposed starting structures, and gives none of the values. r²SCAN relaxed them with quicker settings: a 2×2×2 k-mesh, a smearing of 0.2 eV, coarser grids, larger cores for a host's late metals, and plane waves that fade out around 390 eV. r²SCAN's energies are single points at those structures, on a 6×6×5 mesh (interpolated from a coarser one) with that cutoff at 450 eV and a search for lower electronic and magnetic states, and are extrapolated from a smearing of 0.1 eV to none. PBEsol, RPBE and optB86b-vdW gave single points on the coarse mesh, with spin only where r²SCAN has moments and with those structures stretched to each one's own lattice, and take r²SCAN's correction for the mesh.", "definitions": "A solution energy is that of putting one guest atom in the crystal, and is positive where that costs energy. The guest comes from hexagonal close-packed Hf. A removed host atom joins the host. A relaxation volume is by how much the defect would swell the crystal at a fixed shape (which the bulk modulus also assumes), from the cell's pressure. The strain energy is roughly what that swelling would take off the solution energy, and hasn't been taken off. A route's highest saddle includes the making of any vacancy, and so is its activation energy in equilibrium, along its easiest direction. Routes and sites that aren't listed aren't compared, and may be lower.", "known_errors": "These solution energies haven't been checked against measurements. In metals, solutes' activation energies by vacancies were on average 6% off the measured ones, and their differences 74%. That misses our mark for the differences. In tests, a final mesh 1.6 times as dense moved 9 solution energies by 0.03 eV on average (0.9% of their size, and 0.06 eV at most). Cells of twice the size moved 15 solution energies by 0.05 eV on average (1.4% of their size, and 0.19 eV at most). VASP in our DFT code's place moved 9 solution energies by 0.01 eV on average (0.3% of their size, and 0.03 eV at most).", "host": {"name": "Re", "structure": "hexagonal close-packed", "space_group": "P6_3/mmc (194)", "r²SCAN lattice constants, Å": [2.759, 2.759, 4.46], "r²SCAN bulk modulus, GPa": 387, "supercell": "96 sites, at least 11.04 Å from their images"}, "sites": {"on the Re site": {"solution energy, eV": {"r²SCAN": 0.84, "PBEsol": 0.87, "RPBE": 0.86, "optB86b-vdW": 0.77}, "agreement": "r²SCAN, PBEsol, RPBE and optB86b-vdW put it from 0.77 to 0.87 eV, a spread of 12% of r²SCAN's value.", "in r²SCAN": {"guest's nearest atoms' distances, Å": {"Re": [2.81, 2.81, 2.82, 2.82, 2.83, 2.83, 2.83, 2.83, 2.84, 2.84, 2.84, 2.84]}, "guest's Bader charge, e": 1.53, "guest's Bader volume, Å³": 11.6, "guest's moment, μB": 0.0, "relaxation volume, Å³": 5.9, "those distances in the perfect crystal, Å": {"Re": [2.74, 2.74, 2.74, 2.74, 2.74, 2.74, 2.76, 2.76, 2.76, 2.76, 2.76, 2.76]}, "guest's distance from the site, Å": 0.02, "largest move of a host atom, Å": 0.11, "strain energy of the fixed cell, eV": 0.03, "atoms around the guest (x y z from it, Å)": "Re 2.81 0.00 0.00; Re 1.41 -2.43 0.00; Re -1.44 -2.42 0.00; Re 1.38 2.46 0.00; Re 1.38 -0.80 2.33; Re 1.39 -0.80 -2.33; Re -2.83 0.00 0.00; Re -1.41 2.45 0.00; Re -1.42 -0.79 -2.33; Re -1.42 -0.79 2.33; Re -0.02 1.63 2.33; Re -0.02 1.63 -2.33"}}}, "compared": {"each route's highest saddle over the guest on its lowest site, eV": {"by vacancies": {"r²SCAN": 4.39, "PBEsol": 4.72, "RPBE": 4.23, "optB86b-vdW": 4.54}}}, "run_times": ["r²SCAN relaxation of the perfect supercell, in our DFT code (96 atoms): 49 s on 16 vCPUs (AMD EPYC).", "r²SCAN single points at the full cutoff, on the fine mesh with a search for lower electronic states, and on the coarse mesh, in our DFT code (96 atoms): 520 s on 16 vCPUs (AMD EPYC).", "single points in PBEsol, RPBE, optB86b-vdW, in our DFT code (96 atoms): 114 s on 8 vCPUs (AMD EPYC).", "relaxations of a reference crystal or molecule in each functional, in our DFT code, 4 runs (2 atoms): 7 to 24 s each on 8 vCPUs (AMD EPYC).", "a search for single sites' forms with the learned potential PET-OMat-S 1.0, which only proposes structures (96 atoms): 64 s on 4 vCPUs (AMD EPYC).", "r²SCAN relaxations of one site, in our DFT code (96 atoms): 77 s on 8 vCPUs (AMD EPYC 9755).", "r²SCAN single points at the full cutoff, on the fine mesh with a search for lower electronic states, and on the coarse mesh, in our DFT code (96 atoms): 47 s on one H100.", "single points in PBEsol, RPBE, optB86b-vdW, in our DFT code (96 atoms): 10 s on one H100."]}